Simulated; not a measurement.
{"material": "amorphous Si₀.₇Ta₀.₃O₁.₈₄N₀.₂ on 4H-SiC", "family": "amorphous insulators on GaN and silicon carbide", "design": {"channel": "4H-SiC", "host": "Si", "guest": "Ta", "share": 0.3, "nitrogen": 0.1}, "what": "one cell of amorphous Si₀.₇Ta₀.₃O₁.₈₄N₀.₂", "formula": "Ta11N7O67Si25", "method": "Quenched from the melt with the learned potential PET-MAD, which also gave the vibrations, and relaxed with its cell in r²SCAN (our DFT code). The gap with vibrations is from one snapshot, so its difference from the gap at rest is noisy. A gap is at Γ. It passes over one filled level for every 20 anions, and up to as many empty ones that are spread over fewer than ten atoms. The optical permittivity is from r²SCAN in VASP.", "check_against_measurements": {"summary": "Barriers for holes were compared with 18 photoemission values from three groups, mostly of simple oxides on GaN. A change of insulator within one group's values was 0.63 eV off, against 1.03 eV for predicting no change, but among the metal oxides alone it was hardly better than predicting no change. Barriers for electrons failed the same check (1.6 eV off, no better than no change), and oxynitrides, the interface's own dipole and the other properties are unchecked.", "properties": {"barrier for holes": {"bar": "missed, with an error in a change of 0.63 eV, where 0.5 was allowed and predicting no change gives 1.03", "least_change_taken_as_resolved": "0.65 eV"}}, "failed": {"barrier for electrons": "an error in a change of 1.63 eV, against a bar of 0.50 and 1.60 for predicting no change"}}, "known_limit": "Against 12 measured cases on GaN and SiC, ten of this method's conduction edges were within about 0.8 eV, as often high as low. MgO's was about 3 eV too low, and that of an oxide of Al and Ti 1.5 eV too high. So a change in the barrier for electrons between insulators was no better than predicting none.", "caveats": ["By our own rule, a cell is partly crystallised if its cations' strongest Bragg peak is over half a perfect crystal's. Glassy ones have 0.15 to 0.4 of it, and some lie between.", "The hybrid's gaps of these glasses can miss those of real films by about 2 eV either way. Silica's is 9.9 eV against a measured 8.9 (Afanas'ev and Stesmans, 2000), and MgO's barriers on GaN are 2.3 eV for holes and 0.1 for electrons, against a measured 1.2 and 2.8 (Supardan and colleagues, 2019)."], "quench_ps": 13.8, "partly_crystallised": false, "density_g_cm3": 4.061, "optical_permittivity_zz": 2.811, "gap_ev": {"r2scan": 3.933, "hse06": 4.907, "dielectric_dependent_pbe0": 6.602, "dielectric_dependent_pbe0_with_vibrations": 6.572}, "cations": {"Si": {"anions_around": 4.0, "median_bond_angstrom": 1.628}, "Ta": {"anions_around": 5.182, "median_bond_angstrom": 1.923}}, "largest_force_left_ev_angstrom": 0.063, "structure_from_learned_potential": {"lattice_angstrom": [[11.713, 0.0, 0.0], [0.0, 11.713, 0.0], [0.0, 0.0, 11.713]], "sites_fractional": [["O", 0.1734, 0.5191, 0.7183], ["Ta", 0.0745, 0.0337, 0.9716], ["O", 0.9971, 0.6823, 0.0253], ["N", 0.1269, 0.5732, 0.4922], ["O", 0.3931, 0.2821, 0.27], ["Ta", 0.8821, 0.0907, 0.3908], ["Ta", 0.2383, 0.5776, 0.1087], ["Ta", 0.8677, 0.9343, 0.6534], ["Si", 0.2463, 0.0108, 0.2022], ["O", 0.8312, 0.6735, 0.8876], ["Si", 0.3773, 0.9292, 0.682], ["O", 0.4331, 0.0525, 0.6425], ["N", 0.5908, 0.2127, 0.1313], ["O", 0.1263, 0.0853, 0.8302], ["O", 0.3845, 0.1046, 0.3941], ["O", 0.5831, 0.6524, 0.2388], ["Si", 0.0917, 0.4876, 0.6083], ["O", 0.5696, 0.5434, 0.0267], ["O", 0.8137, 0.5942, 0.1033], ["O", 0.2218, 0.2487, 0.9952], ["Si", 0.8279, 0.498, 0.3608], ["Si", 0.3046, 0.2009, 0.3369], ["Si", 0.8263, 0.4562, 0.1183], ["O", 0.7942, 0.4256, 0.2489], ["O", 0.0212, 0.9439, 0.7013], ["O", 0.3917, 0.1955, 0.8596], ["O", 0.9703, 0.9844, 0.3094], ["Si", 0.771, 0.2098, 0.7274], ["O", 0.578, 0.0831, 0.8612], ["O", 0.7404, 0.3979, 0.029], ["O", 0.483, 0.9158, 0.4213], ["Si", 0.2562, 0.5759, 0.4194], ["O", 0.2231, 0.5733, 0.9471], ["O", 0.835, 0.0913, 0.6936], ["O", 0.6393, 0.2078, 0.6845], ["Ta", 0.6495, 0.1785, 0.9621], ["N", 0.6098, 0.7385, 0.765], ["Si", 0.8409, 0.443, 0.6054], ["N", 0.7083, 0.8239, 0.368], ["O", 0.8461, 0.4157, 0.4695], ["Si", 0.0522, 0.8782, 0.2807], ["O", 0.1835, 0.5958, 0.294], ["O", 0.328, 0.6904, 0.442], ["O", 0.102, 0.869, 0.9395], ["Ta", 0.6089, 0.8958, 0.774], ["Si", 0.3409, 0.2924, 0.942], ["Si", 0.1119, 0.2302, 0.5178], ["Si", 0.6385, 0.4494, 0.9473], ["N", 0.4204, 0.3076, 0.6401], ["O", 0.7783, 0.2128, 0.8677], ["O", 0.0869, 0.4034, 0.8915], ["Ta", 0.481, 0.1878, 0.7208], ["O", 0.7998, 0.1428, 0.2604], ["Si", 0.1991, 0.4764, 0.8471], ["Ta", 0.4501, 0.4374, 0.5464], ["O", 0.1337, 0.1264, 0.6075], ["O", 0.7407, 0.5984, 0.3866], ["O", 0.3127, 0.4001, 0.8576], ["O", 0.3892, 0.5825, 0.1483], ["O", 0.0234, 0.177, 0.0422], ["O", 0.9529, 0.555, 0.3298], ["O", 0.7369, 0.92, 0.8715], ["O", 0.334, 0.4644, 0.4282], ["Si", 0.1318, 0.0266, 0.7031], ["Si", 0.0604, 0.6262, 0.3704], ["O", 0.2182, 0.2504, 0.4318], ["N", 0.598, 0.0377, 0.2943], ["O", 0.0226, 0.861, 0.1473], ["O", 0.5401, 0.4286, 0.2127], ["O", 0.8336, 0.7789, 0.6817], ["O", 0.4323, 0.5888, 0.6123], ["O", 0.9604, 0.5059, 0.6433], ["Si", 0.5285, 0.5541, 0.1588], ["Ta", 0.7414, 0.6503, 0.755], ["O", 0.7416, 0.0811, 0.4641], ["O", 0.4108, 0.3334, 0.0542], ["O", 0.9926, 0.1948, 0.4505], ["O", 0.9507, 0.405, 0.0906], ["O", 0.5511, 0.6945, 0.4628], ["O", 0.6821, 0.5157, 0.8377], ["O", 0.8297, 0.3231, 0.6731], ["Ta", 0.6443, 0.9446, 0.4418], ["O", 0.4468, 0.9069, 0.8001], ["O", 0.8071, 0.8187, 0.0571], ["Si", 0.4866, 0.3074, 0.169], ["O", 0.1733, 0.4311, 0.1279], ["Si", 0.858, 0.6945, 0.0194], ["O", 0.5821, 0.4193, 0.4815], ["O", 0.221, 0.1401, 0.2447], ["O", 0.2419, 0.9455, 0.6921], ["O", 0.5797, 0.3273, 0.9122], ["O", 0.4083, 0.819, 0.605], ["Si", 0.6752, 0.1089, 0.195], ["Si", 0.0828, 0.7875, 0.0465], ["Ta", 0.0822, 0.3271, 0.0336], ["Si", 0.7933, 0.9455, 0.9983], ["O", 0.1963, 0.7328, 0.1047], ["Si", 0.6455, 0.6942, 0.3597], ["O", 0.9007, 0.9521, 0.5045], ["O", 0.183, 0.9213, 0.2876], ["O", 0.199, 0.0108, 0.074], ["O", 0.7506, 0.5438, 0.6304], ["O", 0.667, 0.9334, 0.6249], ["O", 0.0384, 0.7618, 0.3558], ["Si", 0.4336, 0.7044, 0.5332], ["O", 0.3813, 0.9799, 0.2107], ["N", 0.7175, 0.0498, 0.0644], ["Si", 0.4593, 0.0112, 0.322], ["O", 0.1019, 0.3513, 0.5825], ["O", 0.9192, 0.9939, 0.9644]]}, "structure_after_r2scan": {"lattice_angstrom": [[11.97, -0.01, -0.026], [-0.01, 11.428, -0.088], [-0.026, -0.088, 11.546]], "sites_fractional": [["O", 0.1713, 0.5271, 0.7219], ["Ta", 0.0716, 0.0216, 0.9728], ["O", 0.9896, 0.6747, 0.0449], ["N", 0.1246, 0.5843, 0.4962], ["O", 0.3945, 0.2875, 0.2762], ["Ta", 0.8781, 0.0963, 0.394], ["Ta", 0.2369, 0.5774, 0.1152], ["Ta", 0.8751, 0.9304, 0.65], ["Si", 0.2534, 0.0074, 0.1924], ["O", 0.8396, 0.6767, 0.8859], ["Si", 0.3835, 0.9334, 0.6912], ["O", 0.4474, 0.0543, 0.6532], ["N", 0.5865, 0.2138, 0.1336], ["O", 0.1176, 0.0796, 0.8305], ["O", 0.3781, 0.1032, 0.3948], ["O", 0.583, 0.6617, 0.2312], ["Si", 0.0902, 0.4957, 0.6111], ["O", 0.5614, 0.5428, 0.0196], ["O", 0.8015, 0.5841, 0.0943], ["O", 0.2195, 0.2478, 0.9947], ["Si", 0.8303, 0.4976, 0.3562], ["Si", 0.3033, 0.2019, 0.3335], ["Si", 0.8196, 0.4441, 0.1098], ["O", 0.8015, 0.4166, 0.2447], ["O", 0.0305, 0.9357, 0.6835], ["O", 0.3905, 0.1887, 0.8627], ["O", 0.9754, 0.9972, 0.3092], ["Si", 0.7774, 0.2092, 0.7303], ["O", 0.5858, 0.0848, 0.8666], ["O", 0.7226, 0.383, 0.0301], ["O", 0.485, 0.9156, 0.4239], ["Si", 0.2527, 0.58, 0.4256], ["O", 0.2188, 0.5737, 0.9523], ["O", 0.843, 0.0877, 0.699], ["O", 0.6493, 0.208, 0.6863], ["Ta", 0.6574, 0.1828, 0.9692], ["N", 0.6145, 0.7353, 0.7621], ["Si", 0.8458, 0.4418, 0.6037], ["N", 0.7076, 0.8289, 0.3702], ["O", 0.8482, 0.4139, 0.4659], ["Si", 0.0547, 0.8896, 0.2764], ["O", 0.1822, 0.5978, 0.2974], ["O", 0.3308, 0.6931, 0.4446], ["O", 0.0929, 0.8523, 0.9309], ["Ta", 0.6074, 0.8967, 0.7762], ["Si", 0.3374, 0.2894, 0.9423], ["Si", 0.1104, 0.2324, 0.5164], ["Si", 0.6305, 0.4461, 0.9418], ["N", 0.4304, 0.3102, 0.6462], ["O", 0.7829, 0.217, 0.872], ["O", 0.0878, 0.3988, 0.8886], ["Ta", 0.4943, 0.1958, 0.7336], ["O", 0.7946, 0.148, 0.2643], ["Si", 0.1971, 0.4753, 0.8486], ["Ta", 0.4494, 0.4366, 0.5424], ["O", 0.1365, 0.128, 0.6063], ["O", 0.7398, 0.597, 0.3768], ["O", 0.3093, 0.3985, 0.8563], ["O", 0.3872, 0.5872, 0.1488], ["O", 0.029, 0.1667, 0.0521], ["O", 0.953, 0.5583, 0.3303], ["O", 0.7318, 0.9152, 0.8775], ["O", 0.3227, 0.4623, 0.4357], ["Si", 0.1354, 0.0246, 0.7], ["Si", 0.0597, 0.6314, 0.3706], ["O", 0.21, 0.2478, 0.4236], ["N", 0.5929, 0.0446, 0.3001], ["O", 0.0257, 0.8772, 0.1385], ["O", 0.5383, 0.4346, 0.2127], ["O", 0.8369, 0.7745, 0.6778], ["O", 0.4386, 0.5898, 0.6136], ["O", 0.9602, 0.5118, 0.6429], ["Si", 0.5241, 0.5598, 0.1543], ["Ta", 0.745, 0.6483, 0.755], ["O", 0.7408, 0.0879, 0.4696], ["O", 0.4075, 0.334, 0.0558], ["O", 0.9889, 0.201, 0.4556], ["O", 0.9391, 0.3945, 0.0709], ["O", 0.5521, 0.6935, 0.4588], ["O", 0.6899, 0.5125, 0.8403], ["O", 0.84, 0.3204, 0.6731], ["Ta", 0.6422, 0.9496, 0.4476], ["O", 0.4492, 0.9036, 0.8108], ["O", 0.8067, 0.8169, 0.0657], ["Si", 0.4838, 0.3099, 0.1717], ["O", 0.1617, 0.4319, 0.1321], ["Si", 0.8552, 0.6903, 0.0225], ["O", 0.5734, 0.4167, 0.4678], ["O", 0.2326, 0.1434, 0.2279], ["O", 0.2506, 0.952, 0.6958], ["O", 0.5712, 0.3238, 0.8964], ["O", 0.4162, 0.8222, 0.6098], ["Si", 0.6713, 0.1126, 0.2011], ["Si", 0.0774, 0.7811, 0.0469], ["Ta", 0.0805, 0.3224, 0.0331], ["Si", 0.7936, 0.944, 0.0019], ["O", 0.1887, 0.7332, 0.1115], ["Si", 0.646, 0.6964, 0.3559], ["O", 0.8933, 0.9493, 0.4967], ["O", 0.1844, 0.9273, 0.2839], ["O", 0.2064, 0.998, 0.0622], ["O", 0.7512, 0.5389, 0.6278], ["O", 0.6702, 0.9329, 0.6282], ["O", 0.0381, 0.7689, 0.3475], ["Si", 0.4388, 0.706, 0.533], ["O", 0.3843, 0.9727, 0.2091], ["N", 0.7198, 0.0523, 0.0698], ["Si", 0.458, 0.0107, 0.3238], ["O", 0.1052, 0.3571, 0.5827], ["O", 0.9158, 0.9891, 0.9603]]}, "run_times": ["r²SCAN and HSE06 on the channel's crystal in our DFT code (8 atoms): 8 s on 16 vCPUs (Intel Xeon).", "melt, quench and vibrations of the glass with PET-MAD, 6 runs (110 atoms): 2,217 to 2,674 s each on 4 vCPUs (AMD EPYC).", "r²SCAN relaxation of the glass in our DFT code, 6 runs (110 atoms): 264 to 508 s each on 16 vCPUs (AMD EPYC, Intel Xeon).", "levels of the glass in our DFT code, once with HSE06 and twice with dielectric-dependent PBE0, 6 runs (110 atoms): 208 to 388 s each on 16 vCPUs (AMD EPYC, Intel Xeon).", "melt and quench of the insulator on the channel with PET-MAD, 10 runs (283 atoms): 765 to 2,012 s each on 16 vCPUs (AMD EPYC, Intel Xeon).", "r²SCAN relaxation of the stack in our DFT code, 10 runs (379 atoms): 174 to 486 s each on 16 vCPUs (AMD EPYC, Intel Xeon)."]}